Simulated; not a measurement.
{"kind": "the pinning of a ferroelectric domain wall by a point defect", "material": "HfO₂", "phase": "the polar orthorhombic phase (Pca2₁), with its long axis a, its polar and spacer layers of oxygen stacked along b, and its polar axis c. Its non-polar parent is taken as the cubic fluorite", "condition": "on its own relaxed lattice", "wall": "180° wall on (100), with the tetragonal pattern reversed and the polar layers in register", "domains": "B is A under the operation (a,b,−c) about a cation's site of the cubic fluorite. The tetragonal pattern is the oxygen columns' alternating shift along a.", "route": "As the wall moves, the threefold oxygens pass through the cations' plane, into the next tetrahedron along c.", "defect": "La in place of Hf paired with a vacancy of O, with a charge of +1", "site": "at (0, 0, 0) and (−0.25, −0.25, 0.25) of the non-polar parent's cell. The oxygen's site has 3 cation neighbours in A and 3 in B", "method": "Plane-wave PAW DFT at 0 K, with no applied field and no zero-point energy, in our DFT code, whose builds are named with the runs below. The main method is r²SCAN+rVV10, on whose forces the structures were relaxed. The periodic cell has 192 sites and two walls, and is 42 Å long. Its vectors are held at the clean cell's, midway through a step. The defect repeats every 7.1 Å along the wall, one to 51 Å², and every energy is for that area. A uniform background balances its charge, with no correction. Its images make a charged sheet, whose field can attract a wall that is more polarisable than a domain. One wall was put at 6 places, 2.6 Å apart. At each, the defect began on its own site, wherever the switching had carried that, and its diffusion wasn't searched. Deep in a domain the defect lies 11.1 Å or more from either wall. Each time DFT relaxed it, the learned potential PET-MAD then relaxed 11 shaken copies, and DFT tried the lowest other forms that it found, and those from the wall's other places, if any. PET-MAD also relaxed up to 22 starts each time with one nearby oxygen moved by about 1 Å. DFT tried up to three low forms from those, and any like forms from the other places, short of a hop, which lowered none of the structures. Switching carries one part of the defect along, and a wall that leaves it behind wasn't calculated. A wall's stated distance leaves out any slide or lean of under a fifth of a step. At its lowest place, the host's moves and any empty site count from a clean cell whose wall lies only about there, which can shift them by 0.1 Å or more. A climbing elastic band joins each place to the next. It began on the clean wall's path, and on another too where PET-MAD found a lower one from other orders of the moving rows. The values in r²SCAN, PBEsol, LDA and HSE06 are single points on the main method's structures, stretched to each one's own lattice, which tend to agree better than separate relaxations would. VASP 6.6.1 repeated the main method's points, with its own PAW potentials at 600 eV. Our DFT code's energies are on a shifted 2×2×1 k-mesh, at a cutoff of 540 eV (510 in HSE06). Its search for lower electronic states was on for each of those points, which were closed shells, without spin.", "numerical_checks": "For 55 cases in AlN, GaN and ZnO, a cell of 1.5 or 2 times the area, with longer columns, changed 54 bindings by 0.012 eV on average (7% of their mean size, and 0.15 eV at most, though some under 0.04 eV rose by half or more), and one by 0.22 eV, or 46% (GaN's N vacancy with a charge of +3, which took another form in the wider cell). But the barrier through the defect, less the clean wall's, fell in 46 of the 47 that have one, on average by about 100% of its mean size, and in nine enough to change its sign. For three defects in PbTiO₃, at 2.25 times the area, those two changes were 27% and 87%. For six at HfO₂'s Pbca wall, at twice the area, they were 7% and 104%, and for a charged vacancy the second changed sign. At another of HfO₂'s (010) walls three bindings fell by 8 to 38%, most for a charged vacancy that had held the wall partway through a step. So barriers, and such bindings, hold only for the cell that is named. Other walls of fluorites, and the niobates, hadn't been compared so. In 16 cases VASP's bindings on the same structures differed by 4% on average. Three times as many shaken copies changed none of 15 defects in AlN, HfO₂ and PbTiO₃ by over 1 meV, but shakes can miss a lower form altogether. Only fluorites can have had such starts, and the method says if they did. ", "series": ["The 180° wall on (100), with the tetragonal pattern reversed and the polar layers in register, moving so that the threefold oxygens pass through the cations' plane, into the next tetrahedron along c, in HfO₂, on its own relaxed lattice, with a defect at (0, 0, 0) and (−0.25, −0.25, 0.25) of the non-polar parent's cell, in a supercell of 192 sites, changing the defect", "The 180° wall on (100), with the tetragonal pattern reversed and the polar layers in register, moving so that the threefold oxygens pass through the cations' plane, into the next tetrahedron along c, with La in place of a cation paired with a vacancy of O, with a charge of +1, at (0, 0, 0) and (−0.25, −0.25, 0.25) of the non-polar parent's cell, in a supercell of 192 sites, changing the crystal"], "lab_check": "No measured wall energy, barrier or binding energy was found for HfO₂ or ZrO₂, so these values are unchecked. Of the first twelve 180° walls calculated in Hf₀.₅Zr₀.₅O₂, the main method's lowest is the one that is locally Pbca, which is the one that has been imaged (PMC8814215). That is a weak test, since earlier calculations agree. A preprint's line scans find more La at two of HfO₂'s walls than in the domains (arXiv:2603.15041), and our mark, set beforehand, was that La paired with a vacancy binds by over 0.05 eV at more than half of the walls. It does so at four of the six that were calculated, one of them by only 0.07 eV, and the other two give no binding, since the vacancy hops. That too is weak, as it tests only a sign, and our rule for telling a hop was settled after those runs.", "doubts": ["Some of these results are doubtful; see the notes after them."], "frame": "The wall lies in the xy plane, with the domain A above it and B below, and a step moves it upwards, so that B grows. From the non-polar parent, A's cations are shifted against its anions towards +x, and B's towards −x, and at a 90° wall both towards +z as well. A row is a line of atoms along x.", "meanings": "The binding energy is how far the lowest of the wall's places lies below the defect deep in the domain that it prefers. It's about zero or negative for a defect that repels the wall. It's counted from the named site, and another may be far lower even in a domain. The highest climb is the largest rise from any place to a later one as the wall passes, where steps beyond those calculated are taken to have the clean barrier.", "binding_energy_eV": {"r²SCAN+rVV10": 1.074, "r²SCAN": 1.119, "PBEsol": 1.018, "LDA": 1.001, "HSE06": 1.182, "r²SCAN+rVV10 in VASP": 1.091}, "energy_deep_in_B_less_that_deep_in_A_eV": {"r²SCAN+rVV10": 0.0, "r²SCAN": 0.002, "PBEsol": 0.001, "LDA": 0.0, "HSE06": 0.002, "r²SCAN+rVV10 in VASP": 0.0}, "clean_wall's_barrier_eV": {"r²SCAN+rVV10": 0.097, "r²SCAN": 0.09, "PBEsol": 0.103, "LDA": 0.124, "HSE06": 0.097, "r²SCAN+rVV10 in VASP": 0.103}, "highest_climb_to_pass_the_defect_upwards_and_downwards_eV": {"r²SCAN+rVV10": [1.171, 1.303], "r²SCAN": [1.21, 1.335], "PBEsol": [1.124, 1.232], "LDA": [1.127, 1.23], "HSE06": [1.283, 1.407], "r²SCAN+rVV10 in VASP": [1.196, 1.319]}, "agreement": "The methods agree on the sign of the defect's binding energy to the wall, and span 15% of the largest value. The methods agree on the sign of the highest climb to pass the defect, in the harder direction, less the clean wall's barrier, and span 16% of the largest value.", "as_the_wall_passes": {"states": ["defect deep in A", "wall 5.9 Å below the pair's middle", "top of band 1", "wall 3.3 Å below the pair's middle", "top of band 2", "wall 1.1 Å above the pair's middle", "top of band 3", "wall 4.6 Å above the pair's middle", "top of band 4", "wall 7.2 Å above the pair's middle", "defect deep in B"], "energies_eV": {"r²SCAN+rVV10": [0.0, 0.042, 0.221, 0.113, 0.229, -1.074, -0.057, -0.072, 0.097, -0.031, 0.0], "r²SCAN": [0.0, 0.046, 0.216, 0.12, 0.215, -1.119, -0.063, -0.068, 0.091, -0.027, 0.002], "PBEsol": [0.0, 0.036, 0.214, 0.101, 0.207, -1.018, -0.047, -0.058, 0.106, -0.025, 0.001], "LDA": [0.0, 0.029, 0.228, 0.088, 0.219, -1.002, -0.041, -0.065, 0.125, -0.029, 0.0], "HSE06": [0.0, 0.049, 0.225, 0.128, 0.217, -1.182, -0.06, -0.061, 0.101, -0.024, 0.002], "r²SCAN+rVV10 in VASP": [0.0, 0.04, 0.226, 0.11, 0.228, -1.091, -0.052, -0.069, 0.105, -0.03, 0.0]}}, "in_r²SCAN+rVV10": {"clean_wall_energy_mJ_per_m2": 268, "single_domain": {"lattice_Å": {"a": 5.231, "b": 5.018, "c": 5.043}, "change_of_polarisation_as_the_wall_passes_by_Berry_phases_µC_per_cm2": 136.1}, "deep_in_A": {"La in place of Hf": {"distances_to_the_nearest_counter_ions_Å": [2.26, 2.31, 2.38, 2.44, 2.48, 2.49, 2.81, 3.12], "Bader_charge": 2.11}, "a vacancy of O": {"distances_of_the_nearest_counter_ions_from_the_empty_site_Å": [1.71, 2.34, 2.4, 3.29]}, "from_the_first_part_to_the_second_Å": [0.62, 1.43, -0.71], "furthest_move_of_a_host_atom": "O, by 0.35 Å"}, "deep_in_B": {"La in place of Hf": {"distances_to_the_nearest_counter_ions_Å": [2.26, 2.31, 2.38, 2.44, 2.48, 2.49, 2.81, 3.12], "Bader_charge": 2.11}, "a vacancy of O": {"distances_of_the_nearest_counter_ions_from_the_empty_site_Å": [1.71, 2.35, 2.4, 3.29]}, "from_the_first_part_to_the_second_Å": [-0.62, 1.43, -0.71], "furthest_move_of_a_host_atom": "O, by 0.35 Å"}, "at_the_lowest_of_the_wall's_places": {"La in place of Hf": {"distances_to_the_nearest_counter_ions_Å": [2.24, 2.29, 2.41, 2.49, 2.51, 2.53, 2.75, 2.89], "Bader_charge": 2.12}, "a vacancy of O": {"distances_of_the_nearest_counter_ions_from_the_empty_site_Å": [1.71, 2.24, 2.67, 3.13]}, "from_the_first_part_to_the_second_Å": [-0.3, 1.56, -0.63], "furthest_move_of_a_host_atom": "O, by 0.46 Å"}}, "from_the_last_filled_level_to_the_first_empty_one_on_the_k-mesh_deep_in_A_deep_in_B_and_at_the_lowest_place_eV": {"about": "The charged sheet bends the bands across this cell, which can narrow these by 1 eV or more, and in a squat cell its images can widen them. So they're neither the crystal's gap nor a lone defect's level.", "r²SCAN+rVV10": [3.16, 3.09, 3.83], "HSE06": [4.13, 4.05, 4.83], "with_the_walls_and_no_defect": {"r²SCAN+rVV10": 4.75, "HSE06": 5.88}}, "structure_in_r²SCAN+rVV10": {"about": "The atoms within 3.9 Å of the first-named part of the defect at the lowest of the wall's places, in Å from it.", "atoms": ["La 0.000 0.000 0.000", "O 0.551 0.654 2.073", "O 1.277 -1.230 -1.444", "O -2.269 0.641 0.515", "O 1.145 -1.785 1.308", "O -1.356 -1.458 -1.535", "O -1.374 -1.625 1.378", "O 1.643 1.370 -1.733", "O 2.799 0.494 0.542", "O -0.646 0.693 -3.111", "Hf 2.267 -2.588 -0.137", "Hf 2.382 -0.342 2.475", "Hf -2.378 -2.601 -0.147", "O 1.145 3.148 1.113", "O -0.240 -3.473 -0.611", "Hf 2.665 2.416 -0.147", "Hf -2.675 -0.317 2.413", "Hf 0.091 2.509 -2.620", "Hf 0.070 -2.644 -2.531", "Hf -0.120 2.377 2.811", "Hf -2.777 2.430 -0.137", "Hf 2.479 -0.296 -2.847", "Hf -2.533 -0.262 -2.813", "O -1.254 3.356 -1.292", "O -1.366 3.309 1.330", "Hf -0.134 -2.643 2.796"]}, "notes_on_the_results": {"doubts": ["From 2 of its places all or part of the flat wall leant or moved, as it relaxed or in the search for lower forms.", "At its lowest place the wall is partway through a step. Holding it there costs more for a larger area, so the binding depends on the defects' spacing.", "Band 2 has a well on its way. Between its images the highest climbs, upwards and downwards, are 0.20 and 1.30 eV in r²SCAN+rVV10, while the other values count only its top and its ends."]}, "run_times": ["r²SCAN+rVV10 relaxation of the unit cell in our DFT code, with starts or steps proposed by the learned potential PET-MAD, and its Berry phases (12 atoms): 73 s on 8 vCPUs (AMD EPYC).", "r²SCAN+rVV10 relaxations and elastic bands of a clean wall in our DFT code, with starts or steps proposed by the learned potential PET-MAD (96 atoms): 1,931 s on 8 vCPUs (AMD EPYC).", "r²SCAN+rVV10 single points in our DFT code, with a search for lower electronic states (96 atoms): 954 s on 8 vCPUs (AMD EPYC).", "r²SCAN+rVV10 relaxations and elastic bands of the clean wall in the defect's cell, in our DFT code, with starts or steps proposed by the learned potential PET-MAD (192 atoms): 2,864 s on 32 vCPUs (AMD EPYC).", "r²SCAN+rVV10 relaxations of the defect with the wall at one place, in our DFT code, with starts or steps proposed by the learned potential PET-MAD, 8 runs (191 atoms): 369 to 584 s each on 16 vCPUs (AMD EPYC, Intel Xeon).", "r²SCAN+rVV10 relaxations in our DFT code, where the defect's forms at the wall's places differed, from each other's (191 atoms): 852 s on 16 vCPUs (Intel Xeon).", "a search by the learned potential PET-MAD for forms of the defect with one anion moved far, and r²SCAN+rVV10 relaxations in our DFT code of any low ones, 8 runs (191 atoms): 171 to 818 s each on 16 vCPUs (AMD EPYC, Intel Xeon).", "r²SCAN+rVV10 elastic bands of one step of the wall, in our DFT code, with starts or steps proposed by the learned potential PET-MAD, 4 runs (191 atoms): 1,663 to 5,225 s each on 16 vCPUs (AMD EPYC, Intel Xeon).", "r²SCAN+rVV10 single points in our DFT code, with a search for lower electronic states, 2 runs (191 to 192 atoms): 1,357 to 2,828 s each on 16 vCPUs (AMD EPYC, Intel Xeon).", "r²SCAN relaxation of the unit cell in our DFT code, with starts or steps proposed by the learned potential PET-MAD, and its Berry phases (12 atoms): 61 s on 8 vCPUs (AMD EPYC).", "r²SCAN single points in our DFT code, with a search for lower electronic states, 2 runs (191 to 192 atoms): 1,471 to 2,630 s each on 16 vCPUs (AMD EPYC).", "PBEsol relaxation of the unit cell in our DFT code, with starts or steps proposed by the learned potential PET-MAD, and its Berry phases (12 atoms): 63 s on 8 vCPUs (AMD EPYC).", "PBEsol single points in our DFT code, with a search for lower electronic states, 2 runs (191 to 192 atoms): 311 to 895 s each on 16 vCPUs (AMD EPYC, Intel Xeon).", "LDA relaxation of the unit cell in our DFT code, with starts or steps proposed by the learned potential PET-MAD, and its Berry phases (12 atoms): 55 s on 8 vCPUs (AMD EPYC).", "LDA single points in our DFT code, with a search for lower electronic states, 2 runs (191 to 192 atoms): 309 to 807 s each on 16 vCPUs (AMD EPYC).", "HSE06 relaxation of the unit cell in our DFT code, with starts or steps proposed by the learned potential PET-MAD (12 atoms): 63 s on 8 vCPUs (AMD EPYC).", "HSE06 single points in our DFT code, with a search for lower electronic states (192 atoms): 183 s on one H200.", "HSE06 single points in our DFT code, with a search for lower electronic states (191 atoms): 10,321 s on 32 vCPUs (Intel Xeon)."]}